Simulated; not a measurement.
{"formula": "Li2Nb4O11", "space_group": "C2/c", "property": "Seebeck coefficient against doping and temperature", "of": {"carriers": "electrons"}, "method": {"name": "Boltzmann equation at a constant relaxation time, on r²SCAN's bands with spin–orbit coupling", "program": "The DFT code and BoltzTraP2 26.3.1", "known_error": "In our only tests with gaps over 1 eV in r²SCAN, on three oxides and TiCoSb, whose gaps reach 2.2 eV, it fell short of all 14 measured coefficients, typically by a third. Our checks add no k-points between the lines that a note describes, so a value can occasionally be off by several times what they show, above all where many bands cross near an edge, as in a supercell."}, "notes": ["Each mass is that of one parabolic band with as many electrons and the same conductivity or Seebeck coefficient.", "The values without an axis are for grains of all orientations side by side. In so low a symmetry the axes are the conductivity's principal ones, which are found anew at each doping and temperature.", "While one sign of carrier conducts, the coefficient depends on how the relaxation time changes with energy, and not on its length. The second set of values has scattering in proportion to the density of states, which in doped crystals missed measurements by more, nearly always falling short, and sometimes had the wrong sign.", "The highest power factor is sought among the dopings of 10¹⁷ to 10²¹ per cm³ that give the coefficient the carriers' own sign, and leave the Fermi level within 0.5 eV of the gap.", "Doping only moves the Fermi level in the static crystal's bands, which is crude at 10²¹ per cm³. Phonon drag and polarons are left out, and whether the crystal can be so doped or so heated isn't calculated.", "The remaining notes are on the crystal's structure and ground state.", "In a wide-gap oxide of Ti, V, Nb, Ta, Mo or W, the gap in r²SCAN is typically 0 to 15% below the measured edge of absorption, by our tests."], "structure": {"cell": {"a": 10.968, "b": 6.156, "c": 12.712, "beta": 106.84}, "sites": [["Li", "8f", 0.1075, 0.2563, 0.5588], ["Nb", "4c", 0.25, 0.25, 0], ["Nb", "4e", 0, 0.617, 0.25], ["Nb", "8f", 0.1755, 0.0749, 0.2486], ["O", "4e", 0, 0.9913, 0.25], ["O", "8f", 0.077, 0.3374, 0.9079], ["O", "8f", 0.1152, 0.3656, 0.2474], ["O", "8f", 0.1576, 0.2532, 0.7206], ["O", "8f", 0.1693, 0.0731, 0.0935], ["O", "8f", 0.2465, 0.0093, 0.4058]], "relaxed_in": "r²SCAN", "starting_structure": "a calculated one from the Materials Project"}, "values": {"net_doping_per_cm3": [1e+18, 1e+19, 1e+20, 1e+21], "seebeck_coefficient_microvolt_per_K": {"300 K": [-642, -444, -250, -76], "600 K": [-713, -514, -317, -125], "900 K": [-754, -556, -358, -164]}, "seebeck_coefficient_with_scattering_by_density_of_states_microvolt_per_K": {"300 K": [-588, -390, -200, -39], "600 K": [-668, -470, -273, -86], "900 K": [-713, -514, -317, -124]}, "seebeck_coefficient_by_axis_microvolt_per_K": {"best conducting": {"300 K": [-638, -440, -246, -72], "600 K": [-709, -511, -313, -121], "900 K": [-751, -553, -355, -161]}, "second": {"300 K": [-643, -445, -251, -77], "600 K": [-716, -517, -320, -129], "900 K": [-758, -559, -361, -168]}, "third": {"300 K": [-649, -451, -256, -81], "600 K": [-717, -518, -320, -126], "900 K": [-755, -556, -358, -163]}}, "conductivity_over_relaxation_time_1e18_per_ohm_m_s": {"300 K": [0.02, 0.2, 1.9, 16], "600 K": [0.015, 0.15, 1.5, 12], "900 K": [0.011, 0.11, 1.1, 9.3]}, "conductivity_over_relaxation_time_by_axis_1e18_per_ohm_m_s": {"best conducting": {"300 K": [0.028, 0.28, 2.7, 22], "600 K": [0.021, 0.2, 2.0, 16], "900 K": [0.015, 0.15, 1.5, 12]}, "second": {"300 K": [0.016, 0.16, 1.6, 13], "600 K": [0.012, 0.12, 1.2, 10], "900 K": [0.0094, 0.094, 0.93, 8.0]}, "third": {"300 K": [0.015, 0.15, 1.5, 13], "600 K": [0.012, 0.12, 1.1, 9.6], "900 K": [0.0088, 0.088, 0.87, 7.4]}}, "fermi_level_above_the_conduction_band_bottom_eV": {"300 K": [-0.13, -0.07, 0.0, 0.1], "600 K": [-0.32, -0.2, -0.08, 0.07], "900 K": [-0.53, -0.35, -0.17, 0.03]}, "conductivity_mass_in_electron_masses": {"300 K": [1.4, 1.4, 1.5, 1.8], "600 K": [1.9, 1.9, 1.9, 2.4], "900 K": [2.5, 2.5, 2.6, 3.0]}, "seebeck_mass_in_electron_masses": {"300 K": [3.2, 3.2, 3.1, 2.6], "600 K": [2.7, 2.7, 2.7, 2.4], "900 K": [2.5, 2.5, 2.5, 2.3]}, "highest_power_factor_over_relaxation_time_1e10_W_per_m_K2_s": {"300 K": 15, "600 K": 22, "900 K": 26}, "doping_at_that_power_factor_per_cm3": {"300 K": 3e+20, "600 K": 5e+20, "900 K": 7e+20}, "seebeck_coefficient_at_that_power_factor_microvolt_per_K": {"300 K": -162, "600 K": -184, "900 K": -189}, "gap_of_these_bands_eV": 3.12}, "ground_state": {"method": "r²SCAN", "program": "dft", "energy_above_hull_meV_per_atom": 47, "magnetic_order": "none"}, "notes_on_the_results": {"notes": ["The bands have a gap of 3.12 eV, against a gap of 3.14 eV without spin–orbit coupling.", "The sums count the calculated bands' states within 1.2 eV of the band edges, with BoltzTraP2's limit on the Fermi function's argument (fd._FD_XMAX) set to 60. For the second set, our script finds the mean squared velocity at each energy in bins of 0.005 meV, on up to eight randomly shifted k-meshes.", "BoltzTraP2 interpolated the bands from 1,235 k-points that symmetry leaves distinct, and misses further points near the edges by about 1 meV. The crystal's lattice planes lie up to 12.2 Å apart, so each k-point near a band edge was put on a line of 16 across the zone, at right angles to those planes. As a check, the sums were repeated with lines of half as many, and with a Fourier series that is smoother from one line to the next, each time with other random shifts. That changes the given tables of Seebeck coefficients and conductivities by 2% or less, with a coefficient's size taken as at least 86 μV/K and at most 500."]}, "run_times": {"this_property": ["r²SCAN+SOC single point with band energies, 2 runs (34 atoms, 30 k-points): 49 s (bands at 31 k-points) and 2.5 min (bands at 139 k-points) on 16 vCPUs (Intel Xeon).", "r²SCAN+SOC single point with band energies, 8 runs (34 atoms, 30 k-points): from 90 s to 5.9 min (both of those: bands at 139 k-points) on 16 vCPUs (Intel Xeon), summing to 34 min.", "BoltzTraP2, band interpolation and Boltzmann transport, 3 runs (34 atoms, 31 bands): from 36 s (623 irreducible k-points) to 64 s (1,235 irreducible k-points) on 4 vCPUs, summing to 2.5 min.", "Together these used 10 vCPU-hours."]}}